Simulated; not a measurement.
{"formula": "SrLaAuSe2S", "space_group": "Cmcm", "property": "phonon spectrum", "method": {"name": "harmonic phonons by finite displacements in r²SCAN+rVV10", "program": "The DFT code for the forces and phonopy 4.13 for the interpolation, with our own scripts for the force constants and sums", "known_error": "In our tests of r²SCAN on insulators without moments, the highest optical frequency at Γ, without any longitudinal shift, was typically 1.3% from the measured one (91 crystals) and the entropy at 298 K 1.2% (62), with nine in ten within about 6 and 4%, but one soft polar mode was 30% too low."}, "notes": ["The force constants are from frozen waves at 12 distinct wavevectors, on a superlattice that is at least 16 Å across.", "The LO–TO splitting is from Born charges and ε∞ found by perturbation theory with r²SCAN.", "The optical frequencies at Γ are without the shift of the longitudinal modes.", "The sums over the modes are given whether or not the crystal survives to each temperature, and leave out anharmonicity and thermal expansion.", "An instability between the calculated wavevectors could be missed, as could a weak one to a uniform strain.", "The Debye temperature is that of a Debye spectrum with the same mean frequency, and can lie far from the usual one, which rests on the sound waves.", "The dispersion's lines are in the reciprocal axes of the conventional cell, and run from Γ up to the wave that doubles the primitive cell. A point with * is interpolated, which is least sure for the lowest branches, and can make a real mode imaginary. At ζ = 0 the longitudinal modes have their shift for that direction.", "Wavevectors q are in the reciprocal axes of the conventional cell. After ≡ comes the shortest equivalent one.", "The values leave out spin–orbit coupling.", "The remaining notes are on the crystal's structure and ground state.", "The gap in r²SCAN+rVV10 is typically 20 to 30% too narrow, by our tests."], "caution": "Some of these results are doubtful; see the notes after them.", "structure": {"cell": {"a": 4.209, "b": 13.619, "c": 10.739}, "sites": [["Sr", "4c", 0, 0.2572, 0.25], ["La", "4a", 0, 0, 0], ["Au", "4c", 0, 0.5266, 0.25], ["Se", "8f", 0, 0.3492, 0.5653], ["S", "4c", 0, 0.9156, 0.25]], "relaxed_in": "r²SCAN+rVV10", "starting_structure": "a calculated one from the Open Quantum Materials Database"}, "values": {"has_imaginary_modes": null, "highest_frequency_cm-1": 253, "optical_frequencies_at_gamma_cm-1": [10, 18, 47, 52, 54, 57, 59, 68, 69, 76, 94, 95, 97, 114, 117, 123, 126, 127, 128, 133, 136, 147, 166, 170, 170, 174, 174, 193, 195, 207, 227, 230, 246], "highest_longitudinal_frequency_at_gamma_cm-1": 249, "frequencies_at_zone_boundary_cm-1": {"q = (1, 0, 0) ≡ (0, 1, 0)": [3, 15, 17, 41, 41, 47, 48, 51, 61, 67, 68, 70, 78, 84, 87, 108, 109, 114, 120, 127, 127, 132, 132, 139, 154, 154, 164, 166, 182, 189, 194, 198, 209, 236, 242, 242], "q = (1, 0, 1/2) ≡ (0, 1, 1/2)": [12, 12, 36, 36, 47, 47, 52, 52, 54, 54, 81, 81, 81, 81, 92, 92, 116, 116, 117, 117, 130, 130, 144, 144, 150, 150, 158, 158, 188, 188, 196, 196, 226, 226, 244, 244], "q = (0, 0, 1/2)": [14, 14, 27, 27, 36, 36, 44, 44, 55, 55, 77, 77, 88, 88, 102, 102, 110, 110, 120, 120, 131, 131, 140, 140, 167, 167, 168, 168, 172, 172, 194, 194, 228, 228, 248, 248], "q = (1/2, 1/2, 0)": [32, 40, 43, 44, 50, 51, 63, 66, 69, 70, 84, 89, 92, 93, 97, 110, 117, 125, 134, 136, 139, 139, 140, 141, 145, 160, 162, 167, 174, 179, 202, 226, 228, 236, 248, 252], "q = (1/2, 1/2, 1/2)": [36, 36, 43, 43, 51, 51, 65, 65, 73, 73, 87, 87, 96, 96, 99, 99, 120, 120, 135, 135, 139, 139, 141, 141, 151, 151, 166, 166, 177, 177, 221, 221, 229, 229, 250, 250]}, "dispersion_cm-1": {"(ζ, 0, 0)": {"ζ = 0": [0, 0, 0, 18, 18, 47, 52, 54, 57, 59, 68, 69, 76, 94, 95, 97, 114, 117, 123, 126, 127, 128, 136, 147, 158, 166, 170, 170, 174, 174, 193, 207, 227, 230, 239, 246], "ζ = 1/2": [32, 40, 43, 44, 50, 51, 63, 65, 70, 70, 84, 89, 91, 93, 98, 108, 117, 130, 132, 134, 138, 140, 141, 141, 145, 160, 162, 167, 174, 179, 202, 226, 229, 236, 248, 252], "ζ = 1": [3, 15, 17, 41, 41, 47, 48, 51, 61, 67, 68, 70, 78, 84, 87, 108, 109, 114, 120, 127, 127, 132, 132, 139, 154, 154, 164, 166, 182, 189, 194, 198, 209, 236, 242, 242]}, "(0, ζ, 0)": {"ζ = 0": [0, 0, 0, 10, 18, 47, 52, 54, 57, 59, 68, 69, 76, 94, 95, 97, 117, 121, 126, 127, 128, 132, 133, 136, 147, 166, 170, 174, 174, 191, 193, 195, 207, 230, 246, 249], "ζ = 1/2": [6, 15, 17, 33, 37, 42, 43, 53, 59, 62, 68, 70, 77, 87, 90, 102, 115, 123, 124, 126, 130, 132, 132, 133, 151, 159, 162, 177, 179, 188, 194, 196, 208, 233, 244, 246], "ζ = 1": [3, 15, 17, 41, 41, 47, 48, 51, 61, 67, 68, 70, 78, 84, 87, 108, 109, 114, 120, 127, 127, 132, 132, 139, 154, 154, 164, 166, 182, 189, 194, 198, 209, 236, 242, 242]}, "(0, 0, ζ)": {"ζ = 0": [0, 0, 0, 10, 18, 47, 53, 54, 57, 59, 68, 69, 76, 95, 97, 98, 114, 117, 123, 126, 127, 133, 136, 147, 159, 166, 170, 170, 174, 174, 193, 195, 227, 230, 246, 248], "ζ = 1/4*": [10, 12, 17, 19, 27, 41, 50, 53, 54, 56, 73, 73, 81, 93, 95, 103, 112, 118, 118, 123, 129, 133, 137, 144, 162, 166, 169, 171, 171, 173, 193, 195, 227, 229, 247, 248], "ζ = 1/2": [14, 14, 27, 27, 36, 36, 44, 44, 55, 55, 77, 77, 88, 88, 102, 102, 110, 110, 120, 120, 131, 131, 140, 140, 167, 167, 168, 168, 172, 172, 194, 194, 228, 228, 248, 248]}}, "density_of_states": {"bin_width_cm-1": 20, "percent_of_modes": [2, 7, 13, 9, 11, 7, 14, 10, 10, 2, 4, 8, 4]}, "mean_frequency_cm-1": 123, "mean_frequency_by_element_cm-1": {"Sr": 96, "La": 112, "Au": 51, "Se": 130, "S": 216}, "debye_temperature_of_the_mean_frequency_K": 235, "widest_gap_cm-1": 0, "zero_point_energy_meV_per_atom": 22.8, "vibrational_free_energy_meV_per_atom": {"50 K": 21, "100 K": 14, "200 K": -13, "298 K": -53, "600 K": -216, "1000 K": -493}, "vibrational_entropy_J_per_K_mol_atoms": {"50 K": 8.1, "100 K": 18.7, "200 K": 33.4, "298 K": 42.9, "600 K": 60.0, "1000 K": 72.6}, "isochoric_heat_capacity_J_per_K_mol_atoms": {"50 K": 11.4, "100 K": 18.9, "200 K": 23.1, "298 K": 24.1, "600 K": 24.7, "1000 K": 24.9}, "isochoric_specific_heat_at_298_K_J_per_g_K": 0.235, "mean_on_site_force_constant_N_per_m": {"Sr": 54, "La": 120, "Au": 47, "Se": 86, "S": 92}, "rms_displacement_along_one_axis_at_298_K_Å": null, "rms_displacement_along_one_axis_at_0_K_Å": null, "rms_displacement_by_axis_at_298_K_Å": null}, "ground_state": {"method": "r²SCAN+rVV10", "program": "dft", "energy_above_hull_meV_per_atom": 78, "magnetic_order": "none"}, "notes_on_the_results": {"notes": ["The mode of 3 cm⁻¹ at the zone-boundary point q = (1, 0, 0) ≡ (0, 1, 0) is within the calculation's noise of zero, and so might be imaginary.", "The zone's boundary is listed only where a wave doubles the cell. The softest mode there has 96% of its kinetic energy on Au, and moves the atoms mostly along a. Au moves furthest.", "The spectrum has no gap wider than 6 cm⁻¹.", "A mode at Γ or on the zone's boundary is too soft, beside the calculation's noise, to be sure of its frequency or that it's real, so the displacements are unsettled and may be far off, and the sums at 50 to 200 K are less sure than the rest."]}, "run_times": {"this_property": ["r²SCAN+rVV10 single point (12 atoms, 96 k-points): 18 s on 4 vCPUs (Intel Xeon).", "r²SCAN+rVV10 single point, 113 runs: from 10 s (12 atoms, 96 k-points) to 4.2 min (48 atoms, 24 k-points) on 16 vCPUs, summing to 2.2 h.", "r²SCAN DFPT permittivity and Born charges with their ground state (12 atoms, 81 k-points, further k-points of its own for the field's response): 72 s on 16 vCPUs (AMD EPYC).", "phonopy, phonon spectrum and thermal properties from given force constants (12 atoms): 7 s on 4 vCPUs (Intel Xeon).", "phonopy, phonon density of states from given force constants (12 atoms): 3 s on 4 vCPUs (Intel Xeon).", "phonopy, phonon dispersion from given force constants (12 atoms): 2 s on 4 vCPUs (Intel Xeon).", "Together these used 36 vCPU-hours."]}}